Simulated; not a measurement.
{"formula": "RbLiBiF6", "space_group": "P-31c", "property": "refractive index and optical absorption", "method": {"name": "r²SCAN by independent particles, moved to HSE06's gap, without excitons, local fields, phonons or spin–orbit coupling", "program": "dft", "known_error": "We have no test on magnets, and in our tests on 54 other crystals with direct gaps over 1.2 eV, it missed the refractive index measured below the gap by 3% on average."}, "notes": ["The onsets share the error of HSE06's gap. We have no test on such magnets, and in our tests on 44 magnetic insulators of 3d metals HSE06 missed the measured gap by 0.7 eV on average.", "The remaining notes are on the crystal's structure and ground state.", "r²SCAN can choose the wrong magnetic order, or give one to a crystal that really has none."], "caution": "Some of these results are doubtful; see the notes after them.", "structure": {"cell": {"a": 5.545, "c": 12.252}, "sites": [["Rb", "2b", 0, 0, 0], ["Li", "2c", "1/3", "2/3", 0.25], ["Bi", "2d", "2/3", "1/3", 0.25], ["F", "12i", 0.0116, 0.3848, 0.1543]], "relaxed_in": "r²SCAN", "starting_structure": "a calculated one from the Alexandria database"}, "values": {"refractive_index_at_long_wavelengths": 1.57, "electronic_permittivity": 2.48, "refractive_index_at_589_nm": 1.46, "refractive_index_at_589_nm_by_polarisation": {"across c": 1.43, "along c": 1.52}, "birefringence_at_long_wavelengths": 0.12, "birefringence_at_589_nm": 0.157, "abbe_number": null, "onset_of_direct_absorption_at_1_per_μm_eV": 1.6, "onset_above_band_gap_eV": 0.13, "onset_of_direct_absorption_at_10_per_μm_eV": 1.63, "direct_absorption_at_589_nm_per_μm": 0, "efficiency_of_an_ideal_solar_cell_0.5_μm_thick_by_direct_absorption_percent": 5.2}, "ground_state": {"method": "r²SCAN", "program": "dft", "energy_above_hull_meV_per_atom": 87, "magnetic_order": "antiferromagnetic"}, "notes_on_the_results": {"notes": ["Every transition is moved up by 0.92 eV, which makes the least direct gap 1.60 eV, as in HSE06. The band gap in HSE06 is 1.47 eV, and without phonons nothing is absorbed between the two.", "The figures along and across the crystal's axes are averaged over magnetic domains, but a difference between polarisations, such as a birefringence, is a single domain's, and may come mostly from its magnetic order.", "The transition across r²SCAN's least direct gap is forbidden or nearly so: its Kane energy 2|p|²/m is under 0.01 eV. No transition at that point up to 3.0 eV higher has a mean Kane energy of 1 eV. But absorption is strong just above that gap, so the transition across the least direct gap doesn't describe the edge.", "The polarisations' onsets lie close together: their spread, from where one reaches 1 per μm to where all do, is 0.03 eV.", "Up to 9 eV, the mean ε₂, smoothed by 0.1 eV, has peaks of 1.6 at 1.7 eV, 1.9 at 4.4 eV, 5.0 at 6.3 eV and 1.3 at 7.5 eV.", "The mean index rises by 0.1875 from 656 to 486 nm, for an Abbe number of 2.5, which doesn't count, since the crystal absorbs at or near those wavelengths.", "The mean indices, the absorption, its onsets and the efficiency are from n and k averaged over the three principal polarisations, whose permittivities are the eigenvalues of the complex tensor. The electronic permittivity is the mean of those eigenvalues in the static limit, and so needn't be the mean index squared. At 589 nm the three polarisations have indices of 1.37, 1.50 and 1.52. The calculated state has less symmetry than the space group, so the principal polarisations aren't those that the space group singles out, and this spectrum is that of one domain. A figure across c is from ε averaged over that plane.", "Sunlight (AM1.5G) offers 30.0 mA/cm² above the band gap of 1.47 eV, of which a film 500 nm thick on a mirror, with no reflection at its front, absorbs 5.0 by direct transitions. With only the radiative loss of a perfect absorber with that gap, a film's efficiency would be 5.2%. That is as uncertain as the absorption near the edge.", "At photon energies where a polarisation has a negative ε₁ and an ε₂ under 0.05, it reflects light and hardly absorbs it, so its k counts as zero in the absorption, the onsets and the efficiency. That holds for a uniform film, and for these smeared lines, which have no far tails. Lines with tails could absorb much of that light, and so could a film of very fine grains, unless all three ε₁ are negative. Counting that k would raise the efficiency from 5.2 to 5.5%.", "The shift exceeds the gap that it corrects, so the strength of the absorption near the edge is uncertain. Where that absorption is strong, the index is uncertain too, even at long wavelengths. In a magnet one shift for all transitions is crude, and those within an ion's own shell, which colour many such crystals, are missing. If p, d or f levels of Bi form a band edge, spin–orbit coupling mixes them, which can brighten a weak or forbidden transition, though not one that parity forbids.", "The order of its spins splits polarisations that the given structure makes alike, so the spread of the onsets is unsure, and the birefringence may owe something to that order.", "The remaining notes are on the crystal's structure and ground state.", "Each spin is spread over several atoms or lies between them. The spin density's absolute value adds up to 1.09 μB per formula unit, and the moments within atomic spheres, without their signs, to 0.85. The state that counts as parallel spins has a net moment of 1.00 μB per formula unit.", "The ground state's band edges weren't searched for again with spin–orbit coupling, so its gap with that may be too wide.", "Where a spin is spread over several atoms, as here, the gap in r²SCAN was typically about half of HSE06's in our tests.", "By the formula's charges, its Bi has a partly filled s shell, so in the real crystal those ions may split into two valences, and have no moments. In our tests the lowest forms of BaBiO₃, SrBiO₃ and BiO₂ had two Bi sites and no moments.", "Another opposed order of its spins, which wasn't relaxed, may lie as low, and would have somewhat different moments and bands."]}, "run_times": {"this_property": ["HSE06 single point with band energies (36 atoms, 18 k-points, bands at 6 k-points, spin-polarised): 1.8 min on 32 vCPUs (Intel Xeon).", "r²SCAN single point with independent-particle optics (36 atoms, 72 k-points, 129 empty bands, k·p interpolation between the k-points, spin-polarised): 1.8 h on 16 vCPUs (Intel Xeon).", "r²SCAN single point with independent-particle optics (36 atoms, 72 k-points, 1 k-point for the optics, 49 empty bands, spin-polarised): 23 min on 4 vCPUs (Intel Xeon).", "Together these used 31 vCPU-hours."]}}